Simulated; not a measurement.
{"material": "amorphous SiO₂/largely crystalline HfO₂ with an oxide layer of 75% Ti and 25% Mo", "family": "dipole layers between amorphous silica and largely crystalline hafnia", "design": {"dopant": "Ti", "codopant": "Mo", "share": 25}, "added_cations_1e14_per_cm2": {"Mo": 1.81, "Ti": 5.44}, "method": "Learned potentials made this structure. NEP89 quenched the two films, and PET-MAD relaxed them, and then, with every mass set to 25 u, melted the middle of the stack at 5000 K, held it at 3200 K for 4.5 ps, cooled it to 1400 K in 9 ps and then to 100 K, and relaxed it. r²SCAN at 500 eV (PAW, Γ point, dipole correction) then relaxed it for up to 12 steps, towards 0.12 eV/Å. Atoms tagged 0 stayed where the potentials put them, and those tagged 2 moved as one body. The undoped stacks' and crystalline oxides' values were calculated beforehand in the DFT code, with the same PAW files. A threshold shift is the vacuum step of a blank, which is the same stack with a layer of HfO₂, less this stack's.", "check_against_measurements": "This method missed its check: for six elements, differences between mean shifts were 0.32 V off, where 0.25 was allowed and predicting no change gives 0.44. That supports a large change's direction, and not its size. The other quantities are unchecked. No measured shift was compared for Mo. Measured with Ti alone, in other stacks: about +0.25 V for 1 nm of its oxide (Maeng et al., Applied Physics Letters 96, 082905, 2010).", "limits": "There is no silicon channel, gate metal or fixed charge, and the layer was put at the interface by hand. The potentials have no explicit long-range electrostatics. PET-MAD's energies favour large dipoles more than r²SCAN's do, so it probably exaggerates differences between layers. The slab's free faces can set its gap. The melt's height is fixed by an assumed volume for each oxide, which the added thickness mostly repeats.", "note": "This is one small glass. Its step scatters from glass to glass by 0.6 to 1.2 V, depending on the layer, so only the mean of many is a prediction. A state's shares are as the DFT code divides it among the atoms, and another division would give other shares.", "zero_of_the_shifts": "The blank only adds HfO₂ to HfO₂, which should shift nothing, yet its vacuum step lies 0.26 ± 0.05 V from that of the stack with no layer, for an unknown cause. So the zero of these shifts is unsure by about that much, and those from the blank were mostly more negative than the measured ones. This layer's mean shift is negative from the blank and positive from the stack with no layer, so the calculation doesn't show which way it moves a threshold.", "threshold_shift_of_all_cells_V": {"mean": -0.128, "standard_error": 0.061, "cells": 125, "mean_from_the_stack_with_no_layer": 0.131}, "r2SCAN": {"vacuum_step_hafnia_less_silica_eV": -0.315, "slab_gap_eV": 2.091, "highest_filled_state_shares": {"O": 0.95, "Si": 0.0, "Hf": 0.05, "Mo": 0.0, "Ti": 0.0}, "lowest_empty_state_shares": {"O": 0.37, "Si": 0.01, "Hf": 0.01, "Mo": 0.55, "Ti": 0.06}, "threshold_shift_V": -0.653, "largest_force_left_eV_per_angstrom": 0.086, "dopants": {"Mo": {"effective_coordination_number": 4.16, "oxygen_bond_angstrom": 1.806, "share_of_its_oxygens_on_Si": 0.11, "share_of_its_oxygens_on_Hf": 0.67}, "Ti": {"effective_coordination_number": 4.07, "oxygen_bond_angstrom": 1.856, "share_of_its_oxygens_on_Si": 0.3, "share_of_its_oxygens_on_Hf": 0.45}}, "Si_O_Si_bridges": 43, "oxygens_on_one_Si": 10, "O_O_bonds": 0}, "structure_from_the_learned_potentials": {"cell_angstrom": [10.5, 10.5, 30.0], "elements": "O O O Si O O Si O O Si Si Si O O Si Si O Si O Si O Si Si Si O O Si O Si O O O Si Si O O Si O O Si O O Si O O O O O O O O O O Si O Si Si O O Si O O O O O O O O Si O O O O Hf Hf O O O O O O O O Hf Hf O O Hf O O O Hf O O O O Hf Hf O O O O Hf O Hf O O O Hf O Hf Hf O O O O O Hf Hf Hf O O O Hf Hf O O Hf O Hf O O O Hf O Hf O O O O Hf O Hf O O O Mo O O O O O Mo Ti Ti O O O O Ti Ti O O O Ti Ti O O O O", "tags": "01101111001111000100001000001101110101111011110100001100111001111000101021211221222121121211111111222211122221221211122112212211122222112112221111111111111111111111111111", "positions_angstrom": [[9.99, 1.163, 5.61], [6.523, 1.324, 11.048], [10.484, 7.756, 15.52], [6.334, 0.602, 7.4], [10.116, 8.219, 9.558], [7.681, 3.601, 10.261], [9.764, 2.558, 13.144], [0.043, 1.142, 13.02], [8.33, 4.993, 8.102], [7.31, 4.896, 9.367], [1.126, 2.812, 9.032], [4.435, 8.794, 10.103], [0.708, 6.371, 17.619], [3.47, 4.622, 13.234], [10.016, 8.405, 7.991], [2.273, 7.023, 7.22], [2.165, 5.665, 6.322], [8.458, 6.525, 11.654], [5.89, 4.426, 8.686], [10.462, 2.546, 6.399], [2.137, 4.033, 8.391], [7.879, 7.685, 6.177], [4.729, 4.779, 12.221], [8.198, 4.75, 6.486], [9.816, 9.944, 7.49], [5.176, 10.099, 6.848], [4.969, 8.501, 7.07], [7.59, 0.715, 6.381], [7.041, 2.779, 11.488], [7.353, 6.185, 10.448], [8.616, 7.689, 7.614], [5.742, 3.504, 12.12], [0.426, 4.691, 11.246], [9.74, 9.135, 10.832], [2.608, 6.528, 8.745], [1.703, 5.659, 11.096], [9.007, 10.452, 6.165], [0.556, 5.711, 13.958], [4.151, 5.092, 10.719], [6.945, 10.432, 10.373], [2.483, 0.557, 12.333], [3.49, 7.952, 6.625], [1.133, 7.591, 16.634], [8.502, 10.167, 10.738], [0.253, 3.636, 10.072], [5.417, 1.616, 16.319], [8.546, 9.016, 5.413], [0.348, 3.702, 12.574], [6.987, 0.029, 8.765], [0.841, 7.789, 7.269], [8.214, 6.169, 5.643], [1.482, 3.083, 6.038], [3.675, 7.581, 10.869], [1.587, 1.02, 13.624], [6.249, 7.796, 6.332], [5.566, 3.624, 7.287], [3.026, 6.197, 10.292], [9.086, 8.021, 11.843], [1.827, 1.572, 9.833], [2.477, 4.132, 6.806], [10.492, 2.224, 7.982], [8.312, 2.614, 12.483], [5.8, 9.35, 10.821], [3.275, 9.956, 10.046], [2.023, 4.471, 15.887], [5.664, 2.043, 7.6], [4.088, 3.887, 6.659], [4.992, 8.235, 8.659], [2.048, 0.245, 10.79], [6.736, 4.058, 6.239], [9.638, 5.58, 11.194], [9.41, 3.754, 6.056], [3.486, 0.477, 22.573], [6.672, 0.47, 20.397], [2.073, 5.734, 23.058], [7.725, 7.208, 15.612], [4.576, 5.707, 20.619], [8.694, 2.235, 24.538], [8.696, 9.231, 24.539], [1.572, 4.468, 19.067], [0.958, 0.484, 22.773], [6.209, 3.985, 22.773], [0.636, 9.235, 24.585], [5.016, 2.236, 18.27], [9.99, 0.483, 24.165], [3.606, 9.646, 16.414], [8.5, 8.451, 18.345], [2.074, 9.234, 23.058], [9.391, 3.793, 18.486], [8.695, 5.735, 24.54], [1.122, 0.278, 19.289], [8.483, 4.029, 20.293], [2.347, 2.297, 20.923], [6.211, 7.506, 19.437], [7.474, 9.182, 20.999], [7.58, 5.929, 18.001], [4.124, 7.852, 20.563], [1.82, 0.35, 16.991], [8.737, 7.478, 22.581], [3.444, 9.232, 24.531], [8.738, 0.479, 22.582], [0.636, 2.235, 24.586], [1.045, 6.599, 19.615], [1.276, 8.917, 17.539], [0.684, 4.103, 17.348], [6.21, 0.486, 22.773], [3.485, 3.981, 22.575], [0.957, 3.984, 22.77], [4.738, 7.484, 24.16], [9.69, 5.844, 20.251], [7.326, 9.235, 23.066], [2.072, 2.235, 23.058], [7.259, 5.56, 20.768], [5.884, 2.234, 24.586], [2.066, 5.729, 21.064], [5.14, 6.741, 17.269], [7.553, 2.297, 20.93], [4.737, 0.483, 24.158], [9.99, 3.983, 24.164], [7.924, 4.167, 16.98], [4.198, 4.058, 18.629], [0.959, 7.483, 22.772], [6.211, 7.485, 22.775], [3.114, 4.132, 20.398], [4.738, 3.984, 24.159], [5.884, 5.733, 24.587], [6.085, 9.123, 16.766], [5.72, 5.524, 19.022], [2.922, 7.364, 19.134], [7.324, 2.235, 23.065], [3.443, 2.232, 24.529], [3.444, 5.735, 24.53], [0.637, 5.733, 24.585], [9.99, 7.483, 24.164], [3.296, 1.12, 18.267], [8.235, 7.426, 20.261], [3.487, 7.48, 22.573], [4.934, 1.781, 20.245], [8.054, 2.104, 16.857], [8.735, 3.982, 22.582], [7.325, 5.735, 23.067], [5.884, 9.236, 24.586], [3.189, 0.505, 20.371], [9.577, 5.005, 16.109], [6.677, 4.742, 15.411], [5.092, 7.688, 14.713], [10.112, 9.903, 18.933], [4.896, 9.756, 20.337], [2.494, 9.196, 20.989], [2.634, 7.261, 16.01], [10.324, 8.347, 19.978], [9.578, 2.763, 14.727], [4.306, 8.033, 16.232], [1.93, 4.279, 14.137], [6.569, 6.2, 14.406], [8.19, 6.158, 13.268], [6.726, 3.696, 18.685], [0.65, 9.917, 11.003], [5.627, 5.964, 12.86], [9.647, 6.317, 14.776], [6.713, 0.466, 16.57], [8.895, 0.34, 19.685], [9.992, 10.495, 17.187], [0.744, 2.123, 16.898], [7.204, 7.695, 17.344], [9.366, 1.331, 15.914], [1.527, 0.15, 14.988], [8.1, 0.211, 15.3], [2.086, 2.473, 14.09], [6.527, 0.726, 18.436]]}, "structure_after_r2SCAN": {"cell_angstrom": [10.5, 10.5, 30.0], "elements": "O O O Si O O Si O O Si Si Si O O Si Si O Si O Si O Si Si Si O O Si O Si O O O Si Si O O Si O O Si O O Si O O O O O O O O O O Si O Si Si O O Si O O O O O O O O Si O O O O Hf Hf O O O O O O O O Hf Hf O O Hf O O O Hf O O O O Hf Hf O O O O Hf O Hf O O O Hf O Hf Hf O O O O O Hf Hf Hf O O O Hf Hf O O Hf O Hf O O O Hf O Hf O O O O Hf O Hf O O O Mo O O O O O Mo Ti Ti O O O O Ti Ti O O O Ti Ti O O O O", "tags": "01101111001111000100001000001101110101111011110100001100111001111000101021211221222121121211111111222211122221221211122112212211122222112112221111111111111111111111111111", "positions_angstrom": [[9.99, 1.163, 5.61], [6.542, 1.382, 11.067], [10.585, 8.036, 15.352], [6.334, 0.602, 7.4], [10.132, 8.272, 9.557], [7.709, 3.615, 10.255], [9.816, 2.719, 13.096], [0.109, 1.322, 12.929], [8.33, 4.993, 8.102], [7.31, 4.896, 9.367], [1.114, 2.838, 9.03], [4.462, 8.844, 10.098], [0.796, 6.705, 17.48], [3.557, 4.839, 13.227], [10.016, 8.405, 7.991], [2.273, 7.023, 7.22], [2.165, 5.665, 6.322], [8.471, 6.605, 11.604], [5.89, 4.426, 8.686], [10.462, 2.546, 6.399], [2.137, 4.033, 8.391], [7.879, 7.685, 6.177], [4.812, 4.933, 12.214], [8.198, 4.75, 6.486], [9.816, 9.944, 7.49], [5.176, 10.099, 6.848], [4.969, 8.501, 7.07], [7.59, 0.715, 6.381], [7.063, 2.841, 11.511], [7.354, 6.206, 10.422], [8.616, 7.689, 7.614], [5.797, 3.629, 12.134], [0.438, 4.8, 11.169], [9.763, 9.212, 10.815], [2.608, 6.528, 8.745], [1.753, 5.708, 11.071], [9.007, 10.452, 6.165], [0.626, 5.934, 13.827], [4.221, 5.18, 10.7], [6.967, 10.493, 10.378], [2.534, 0.633, 12.306], [3.49, 7.952, 6.625], [1.219, 7.925, 16.492], [8.54, 10.26, 10.703], [0.241, 3.706, 10.03], [5.458, 2.026, 16.217], [8.546, 9.016, 5.413], [0.354, 3.874, 12.513], [6.987, 0.029, 8.765], [0.841, 7.789, 7.269], [8.214, 6.169, 5.643], [1.482, 3.083, 6.038], [3.675, 7.653, 10.862], [1.643, 1.207, 13.56], [6.249, 7.796, 6.332], [5.566, 3.624, 7.287], [3.069, 6.254, 10.285], [9.072, 8.115, 11.814], [1.825, 1.614, 9.831], [2.477, 4.132, 6.806], [10.492, 2.224, 7.982], [8.329, 2.706, 12.509], [5.828, 9.398, 10.817], [3.312, 10.019, 10.019], [2.066, 4.716, 15.784], [5.664, 2.043, 7.6], [4.088, 3.887, 6.659], [4.992, 8.235, 8.659], [2.082, 0.294, 10.78], [6.736, 4.058, 6.239], [9.68, 5.731, 11.075], [9.41, 3.754, 6.056], [3.495, 0.911, 22.478], [6.707, 0.889, 20.305], [2.083, 6.167, 22.962], [7.794, 7.536, 15.481], [4.605, 6.141, 20.535], [8.704, 2.669, 24.442], [8.706, 9.665, 24.443], [1.624, 4.861, 18.971], [0.968, 0.918, 22.677], [6.219, 4.419, 22.678], [0.646, 9.668, 24.489], [5.054, 2.645, 18.179], [10.0, 0.917, 24.07], [3.671, 9.999, 16.346], [8.55, 8.841, 18.246], [2.084, 9.667, 22.963], [9.44, 4.184, 18.407], [8.705, 6.169, 24.445], [1.181, 0.64, 19.164], [8.524, 4.445, 20.225], [2.377, 2.72, 20.823], [6.254, 7.92, 19.338], [7.503, 9.601, 20.898], [7.621, 6.327, 17.902], [4.157, 8.276, 20.477], [1.89, 0.679, 16.943], [8.747, 7.912, 22.485], [3.454, 9.665, 24.436], [8.748, 0.913, 22.486], [0.645, 2.668, 24.49], [1.09, 6.996, 19.486], [1.319, 9.236, 17.424], [0.734, 4.436, 17.273], [6.22, 0.92, 22.677], [3.494, 4.415, 22.479], [0.966, 4.417, 22.674], [4.747, 7.917, 24.064], [9.716, 6.265, 20.13], [7.335, 9.669, 22.97], [2.082, 2.669, 22.962], [7.288, 5.975, 20.679], [5.893, 2.668, 24.491], [2.075, 6.147, 20.962], [5.188, 7.134, 17.174], [7.577, 2.725, 20.832], [4.747, 0.917, 24.063], [10.0, 4.417, 24.068], [7.97, 4.54, 16.937], [4.246, 4.466, 18.56], [0.969, 7.917, 22.676], [6.22, 7.919, 22.679], [3.15, 4.555, 20.314], [4.747, 4.417, 24.063], [5.894, 6.167, 24.491], [6.16, 9.494, 16.631], [5.756, 5.942, 18.946], [2.967, 7.765, 19.041], [7.334, 2.669, 22.969], [3.452, 2.666, 24.433], [3.454, 6.169, 24.434], [0.647, 6.166, 24.489], [9.999, 7.917, 24.068], [3.36, 1.51, 18.173], [8.263, 7.844, 20.184], [3.496, 7.913, 22.478], [4.982, 2.201, 20.145], [8.11, 2.482, 16.793], [8.744, 4.416, 22.486], [7.334, 6.168, 22.971], [5.894, 9.67, 24.49], [3.22, 0.924, 20.283], [9.63, 5.31, 16.002], [6.673, 5.074, 15.386], [5.181, 8.025, 14.582], [10.145, 10.277, 18.846], [4.929, 10.179, 20.247], [2.522, 9.617, 20.886], [2.72, 7.607, 15.876], [10.365, 8.744, 19.896], [9.734, 3.02, 14.664], [4.386, 8.398, 16.103], [1.971, 4.487, 14.048], [6.605, 6.498, 14.353], [8.242, 6.261, 13.216], [6.76, 4.102, 18.595], [0.69, 9.953, 11.005], [5.702, 6.156, 12.785], [9.737, 6.578, 14.653], [6.734, 0.861, 16.477], [8.944, 0.743, 19.581], [10.041, 10.802, 17.083], [0.8, 2.447, 16.856], [7.281, 8.077, 17.217], [9.411, 1.657, 15.885], [1.561, 0.405, 14.951], [8.132, 0.581, 15.227], [2.171, 2.674, 13.944], [6.559, 1.115, 18.336]]}, "run_times": ["melt and quench of 2 cells with the learned potential PET-MAD, 64 runs (170 atoms): 2,052 to 5,872 s each on 4 vCPUs (AMD EPYC, Intel Xeon).", "r²SCAN relaxation, 127 runs (170 atoms): 117 to 719 s each on 16 vCPUs (AMD EPYC, Intel Xeon).", "HSE06 single point, 4 runs (170 atoms): 478 to 1,026 s each on 16 vCPUs (AMD EPYC, Intel Xeon)."]}